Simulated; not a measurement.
{"formula": "K3Mo(PO4)2", "space_group": "P-3m1", "property": "band gap", "method": {"name": "HSE06, without phonons or spin–orbit coupling", "program": "dft", "known_error": "In our one test on a magnet of a 4d or 5d metal HSE06's gap was about 2 eV wider than the measured one, and in 44 magnetic insulators of 3d metals it missed by 0.7 eV on average."}, "notes": ["Whether the gap is direct is judged in the zone of the magnetic cell, which is twice as large as the crystal's primitive cell and folds its bands.", "Excitations within a partly filled d shell can absorb light far below this gap.", "An atomic sphere holds only a third to three quarters of a 4d or 5d ion's spin.", "The remaining notes are on the crystal's structure and ground state.", "The gap in r²SCAN+U may be too narrow, but a U on Mo or W can also open a gap in a crystal that is really a metal.", "r²SCAN+U can choose the wrong magnetic order, or give one to a crystal that really has none."], "caution": "Some of these results are doubtful; see the notes after them.", "structure": {"cell": {"a": 5.499, "c": 7.501}, "sites": [["K", "1a", 0, 0, 0], ["K", "2d", "1/3", "2/3", 0.2779], ["Mo", "1b", 0, 0, 0.5], ["P", "2d", "1/3", "2/3", 0.7372], ["O", "2d", "1/3", "2/3", 0.9374], ["O", "6i", 0.1803, 0.8197, 0.6659]], "relaxed_in": "r²SCAN+U (U = 2.7 eV on Mo)", "starting_structure": "a calculated one from the Alexandria database"}, "values": {"band_gap_eV": 3.61, "gap_type": "indirect", "least_direct_gap_eV": 3.86, "sizes_of_the_largest_moments_within_atomic_spheres_μB": {"Mo": 1.76}}, "ground_state": {"method": "r²SCAN+U", "program": "dft", "energy_above_hull_meV_per_atom": 0, "band_gap_eV": 3.96, "magnetic_order": "antiferromagnetic"}, "notes_on_the_results": {"notes": ["HSE06 can hold up moments and open a false gap in a compound of a 4d or 5d metal that is really a metal, as many ruthenates and molybdates are.", "The remaining notes are on the crystal's structure and ground state.", "A non-collinear magnetic order, of which none was calculated, is likely to be lower."]}, "run_times": {"this_property": ["HSE06 single point with band energies (28 atoms, 16 k-points, bands at 6 k-points, spin-polarised): 52 s on 16 vCPUs (Intel Xeon).", "PBEsol+U single point (28 atoms, 9 k-points, spin-polarised): 12 s on 4 vCPUs (Intel Xeon).", "HSE06 single point (28 atoms, 16 k-points, spin-polarised): 39 s on 16 vCPUs (Intel Xeon).", "Together these used 25 vCPU-minutes."]}}